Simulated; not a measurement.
{"formula": "Tb2Co(SO4)2(TeO3)2", "space_group": "P-1", "property": "relaxed structure and formation energy", "method": {"name": "r²SCAN+U (U = 2.3 eV on Co)", "program": "our DFT code", "known_error": "On oxides and halides with a U in our tests, it missed measured formation enthalpies by 0.03 eV per atom and volumes by 1% on average. Its competing phases and elements may have used any of our builds. Put on one zero, their energies agreed within 0.13 meV per atom in nine of ten, but about one magnetic run in fifty ended in another state."}, "notes": ["A learned potential took the relaxation's first steps, and DFT finished it. No distortion of lower symmetry was looked for, except any that an order of spins or orbitals brings, so the crystal may be unstable against one.", "The values with spin–orbit coupling rest on a further run, with no atom moved and the spins started along c. All the others leave it out.", "The hull is built from a list of measured and predicted phases of these elements, in the same method. Most of those were relaxed by a learned potential and then loosely by DFT, which in a few left the potential's cell as it was.", "The energies of the metals with a U, and of O₂, F₂ and Cl₂, each have a shift that is fitted to measured formation enthalpies.", "A label such as O1 counts that element's sites, in the structure's order.", "Our list of phases has no other structure of this formula, so none was compared.", "Tb is calculated as trivalent, with its 4f electrons held in the core, so their moment and levels are left out. Its PAW file is pslibrary's, regenerated with an added f projector that was set by agreement with VASP.", "Holding 4f in the core leaves false steps in formation energy from one lanthanide to the next. In our tests against measurement, and relative to La₂O₃, the sesquioxides in plain r²SCAN are bound too weakly by 0.4 eV for each Pr, 0.25 for Nd and 0.1 for Sm, and too strongly by up to 0.1 for Tb to Er and 0.2 for Tm. Gd's and Lu's, with 4f in the valence, are 0.15 and 0.2 too weak on that scale. The steps are smaller in alloys. The energy above the hull mostly cancels these steps. A frozen 4f shell overstates the lanthanides' contraction. In our r²SCAN tests against measured cells, insulators' volumes were typically 2% too large with Pr or Nd and 1 to 2% too small with Dy to Tm, against 0.5% too large with Y, La or Lu. Tb's filled 4f level can really lie above the anions' bands, and narrow the gap greatly. Tb₂O₃'s measured optical gap is 3.8 eV (quoted by Gillen et al., arXiv:1208.0503), while in our test HSE06 gave 5.1 with Tb's 4f shell frozen.", "In our tests on oxides, the gap in r²SCAN with a U missed measured ones by 0.5 eV on average, and was about as often too wide as too narrow.", "Its values with spin–orbit coupling are our DFT code's without it, plus the changes that VASP finds in r²SCAN+U, since our DFT code can't add it with our PAW files that hold 4f electrons in the core.", "r²SCAN+U can choose the wrong magnetic order, or give one to a crystal that really has none."], "caution": "Some of these results are doubtful; see the notes after them.", "values": {"formation_energy_eV_per_atom": -2.15, "energy_above_hull_meV_per_atom": 0, "band_gap_eV": 3.66, "gap_is_direct": false, "least_direct_gap_eV": 3.72, "density_g_per_cm3": 5.31, "volume_Å3_per_atom": 13.69, "magnetic_order_without_4f_moments": "ferromagnetic", "kind_of_order_is_decided_in_this_method": false, "net_moment_without_4f_moments_μB_per_formula_unit": 3.0, "formation_energy_with_spin_orbit_eV_per_atom": -2.142, "band_gap_with_spin_orbit_eV": 3.65, "dimensions_of_bonding": 3, "is_polar": false, "nearest_neighbours_Å": {"S–O": 1.47, "Te–O": 1.88, "Co–O": 2.06, "Tb–O": 2.27}, "neighbours": {"Tb": "8 O at 2.27 to 2.53 Å", "Co": "6 O (2 at 2.06, 2 at 2.09 and 2 at 2.11 Å) [CoO₆ octahedron, angles 84 to 96°]", "Te": "3 O (2 at 1.88 and 1 at 1.90 Å) [TeO₃ trigonal pyramid]", "S": "4 O (3 at 1.47 and 1 at 1.50 Å)", "O1 and O7": "1 S at 1.47 Å and 1 Tb at 2.34 to 2.45 Å", "O2": "1 S at 1.47 Å and 1 Co at 2.09 Å (S–O–Co 135°)", "O3": "1 S at 1.50 Å and 2 Tb at 2.42 and 2.53 Å", "O4": "1 Te at 1.88 Å and 2 Tb at 2.32 and 2.34 Å", "O5 and O6": "1 Te at 1.88 to 1.90 Å, 1 Co at 2.06 to 2.11 Å and 1 Tb at 2.27 to 2.47 Å"}, "shortest_distances_of_other_pairs_Å": {"Tb–Co": 3.44, "Tb–Tb": 3.83}, "lowest_mixture_of_other_formulas": [{"formula": "Tb2(SO4)3", "space_group": "C2/c", "share_of_atoms": 0.455, "formation_energy_eV_per_atom": -2.433, "structure_is_by_analogy": true}, {"formula": "Co2Te3O8", "space_group": "C2/c", "share_of_atoms": 0.309, "formation_energy_eV_per_atom": -1.256, "structure_is_from": "the Materials Project"}, {"formula": "Tb2O2(SO4)", "space_group": "C2/c", "share_of_atoms": 0.134, "formation_energy_eV_per_atom": -3.073, "structure_is_by_analogy": true}, {"formula": "Tb2Te4O11", "space_group": "C2/c", "share_of_atoms": 0.101, "formation_energy_eV_per_atom": -2.101, "structure_is_from": "the Materials Project"}], "energy_above_that_mixture_meV_per_atom": -29}, "structure": {"cell": {"a": 5.269, "b": 7.822, "c": 8.103, "alpha": 64.55, "beta": 72.84, "gamma": 85.87}, "sites": [["Tb", "2i", 0.0797, 0.251, 0.5181], ["Co", "1a", 0, 0, 0], ["Te", "2i", 0.4846, 0.727, 0.161], ["S", "2i", 0.2336, 0.7542, 0.7496], ["O", "2i", 0.0962, 0.593, 0.7558], ["O", "2i", 0.1288, 0.7745, 0.9292], ["O", "2i", 0.1785, 0.924, 0.5868], ["O", "2i", 0.2511, 0.5608, 0.3955], ["O", "2i", 0.2524, 0.9222, 0.1687], ["O", "2i", 0.2764, 0.1938, 0.7498], ["O", "2i", 0.4784, 0.2694, 0.2858]], "relaxed_in": "r²SCAN+U (U = 2.3 eV on Co)", "before_relaxation": {"source": "a calculated one from the Materials Project", "space_group": "P-1", "cell": {"a": 5.251, "b": 7.806, "c": 8.063, "alpha": 64.08, "beta": 72.81, "gamma": 85.71}, "sites": [["Tb", "2i", 0.078, 0.2515, 0.5173], ["Co", "1a", 0, 0, 0], ["Te", "2i", 0.4889, 0.7286, 0.1578], ["S", "2i", 0.2368, 0.7537, 0.7518], ["O", "2i", 0.1005, 0.5917, 0.7591], ["O", "2i", 0.1318, 0.7745, 0.9315], ["O", "2i", 0.1811, 0.9238, 0.5875], ["O", "2i", 0.2518, 0.5612, 0.3939], ["O", "2i", 0.2555, 0.9249, 0.166], ["O", "2i", 0.2754, 0.1928, 0.7495], ["O", "2i", 0.4751, 0.2698, 0.283]]}}, "notes_on_the_results": {"notes": ["Another state ties with parallel spins, which are shown by convention.", "Through its 8 O, Tb shares edges with 2 Tb, 1 Co, 1 Te and 1 S, and corners with 2 Te and 2 S. Through its 6 O, Co shares edges with 2 Tb, and corners with 4 Te and 2 S. Through its 3 O, Te shares an edge with 1 Tb, and corners with 2 Tb and 2 Co. Through its 4 O, S shares an edge with 1 Tb, and corners with 2 Tb and 1 Co.", "The formation energy is relative to hcp Tb (taken without spin, though weak 5d moments would lower that metal by about 20 meV per atom in r²SCAN with 4f frozen), Co's fitted energy, trigonal Te, orthorhombic S₈ and O₂'s fitted energy.", "The magnetic order is undecided, since the lowest states are too close to rank with confidence.", "The gap depends on the order: in r²SCAN+U and on the same k-points, another state, with opposed spins and no net moment, has a gap that is 0.06 eV wider.", "Occupations of the d shells' natural orbitals, out of 1 for each spin, with U = 2.3 eV on Co: Co, majority 1.00 × 3, 0.99 × 2 and minority 0.99 × 2, 0.13, 0.10, 0.04.", "The electrons with a U may settle in several states, and this is the lowest that a search found in this cell.", "The band gap is indirect, from the zone-boundary point k = (0.5, 0, 0.5) to Γ. Both edges of the gap belong to the minority spin. The least direct gap within one spin lies at the zone-boundary point k = (0.5, 0, 0.5). Here k is in the reciprocal axes of the conventional cell.", "In VASP's r²SCAN+U, the gap with spin–orbit coupling is 3.46 eV, against 3.47 eV without it. VASP's runs for spin–orbit coupling didn't start from its filling of the orbitals, and with a U they may have ended in others."]}, "run_times": {"relaxation_and_ground_state": ["The learned potential PET-OMat, first guess at the structure, which DFT may not use (21 atoms): 11 s on 4 vCPUs (AMD EPYC).", "Our DFT code, r²SCAN+U single point, 19 runs (spin-polarised): from 11 s (21 atoms, 48 k-points, light settings) to 94 s (42 atoms, 80 k-points) on 16 vCPUs, summing to 8.2 min.", "Our DFT code, r²SCAN+U single point, 3 runs (21 atoms, light settings): from 18 s (45 k-points) to 23 s (24 k-points, spin-polarised) on 4 vCPUs (AMD EPYC), summing to 60 s.", "Our DFT code, r²SCAN+U search for the lowest filling of the orbitals, 2 runs (21 atoms, 12 k-points, spin-polarised, light settings): 32 to 76 s each on 4 vCPUs (AMD EPYC).", "Our DFT code, r²SCAN+U relaxation (21 atoms, 45 k-points, spin-polarised, 6 steps): 35 s on 16 vCPUs (AMD EPYC).", "Our DFT code, r²SCAN+U single point with band energies, 2 runs (21 atoms, 160 k-points, spin-polarised): 31 s (bands at 31 k-points) and 49 s (bands at 151 k-points) on 16 vCPUs (AMD EPYC)."]}}